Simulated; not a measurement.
{"fragment": "Ta(CO)4", "formula": "TaC4O4", "face": "Al₃Ta(110)", "about": "Part of a network of reactions for the thermal atomic layer deposition of Al3Ta on itself. The slab was cut from the crystal at rev-vdW-DF2's lattice (a = 3.846, c = 8.550 Å), and is 8.1 Å thick, with its lowest 57% of atoms held and Al outermost. In rev-vdW-DF2 it had the lowest surface energy of 23 endings of 9 low-index faces that aren't polar, each in its smallest cell, at chemical potentials midway between those of the film's equilibria with its two neighbouring solids. In rev-vdW-DF2's tests of this slab with Cl, CO and an adatom, a finer k-mesh than the energies' moved an energy of adsorption by up to 0.01 eV (0.7%), a wider cell (where the site was the same) by 0.01 eV (0.6%), and more held layers by 0.04 eV (2.3%), where the percentages are of those energies' mean size.", "method": "Plane-wave PAW DFT. rev-vdW-DF2 made the structures and vibrations, from starts that learned potentials proposed, and r²SCAN+rVV10, optB88-vdW and RPBE are single points on those structures. optB88-vdW is close kin to rev-vdW-DF2, so their agreement shows little, and RPBE has no dispersion, so it binds large fragments too weakly. A star marks what is adsorbed. Each fragment is alone in its cell on a clean face, where a film that grows is crowded and rough. Energies are electronic, with no zero-point energy unless they say so. The slab is Al66Ta18, with its lowest 48 atoms held, in a cell of 1.40 nm² by 25 Å, with a dipole correction. Its k-mesh is 2×2 shifted for structures and 3×3 for energies, which are extrapolated from a Gaussian smearing of 0.2 eV. Each energy had a search for lower electronic states. rev-vdW-DF2's also tested for a magnet, and the other methods have spin only where it found one. Free molecules and solids were relaxed in rev-vdW-DF2 too, in cells and meshes of their own, and each method has one cutoff for them and the slab. Atoms count as bonded within 1.22 times the sum of their covalent radii plus 0.1 Å, and hollows of different stacking aren't told apart. Wavenumbers are with the slab held still, so by the reduced mass the stretch of a bond to one of its atoms is too low, by up to about half where that atom is much the lighter.", "search": "The learned potential PET-MAD relaxed 112 starts, which were made by docking it at random sites. It then tried 96 changes to the lowest. Another learned potential relaxed 144 more starts. DFT relaxed 5 of the proposed structures.", "known_errors": ["Against 9 binding energies of H, O and small molecules on Ru, Rh and Ir, derived from measurements, the mean absolute error was 0.33 eV (29% of the mean size) in rev-vdW-DF2, 0.49 (43%) in r²SCAN+rVV10, 0.33 (29%) in optB88-vdW and 0.29 (25%) in RPBE. In rev-vdW-DF2, all of them were too strong. RPBE's error is mostly that of NH₃ and two alkanes, which it binds too weakly or not at all. In rev-vdW-DF2, 7 differences between them of over 0.2 eV (0.61 on average) were 25% off, and 100% had the right sign. So rev-vdW-DF2 missed our pass mark (0.2 eV and 25%, with differences under 50% off and 85% right in sign). Trends between faces are barely tested. No measured case had a halogen, a precursor or a large ligand, or was on Mo or a compound.", "In all 26 whole reactions that were checked against tabulated enthalpies (of metal halides, carbonyls and RuO₄), all four methods put the way from the gaseous precursor to the film too far uphill, by a mean 1.6 to 1.9 eV a molecule (47% to 57% of the mean size). Their spread doesn't show this error, and how it's shared among the steps is unknown.", "A random 75 early fragments were searched again, about three times as hard and from another seed. In rev-vdW-DF2 that found a state over 0.1 eV lower (3% of a mean formation energy) in 6 of them, by at most 0.8 eV. The larger ones among them had had about 50 to 65 starts on PET-MAD, where later ones have 112."], "first_starts_that_became_something_else_on_PET-MAD": {"TaC(CO)3* + O*": 15, "Ta(OCCO)(CO)2*": 7, "Ta(CCO)(CO)2* + O*": 4, "TaOC(CO)3*": 3, "others": 3}, "formation_energy_eV": {"reaction": "Ta(solid) + 4 CH4(g) + 4 H2O(g) → Ta(CO)4* + 12 H2(g)", "rev-vdW-DF2": 6.12, "r²SCAN+rVV10": 7.15, "optB88-vdW": 5.71, "RPBE": 7.51, "range": "1.80 eV, 27% of their mean size (1.44 eV without RPBE)", "signs": "agree"}, "in_rev-vdW-DF2": {"bonded": "Ta to 5 Al and 1 Ta; C to 2 Al and 1 Ta; O to 1 Al", "bonds_to_the_slab_Å": {"Ta1–Al(s)": [2.66, 2.72, 2.8, 2.93, 3.0], "Ta1–Ta(s)": [3.38], "C2–Ta(s)": [2.16], "C2–Al(s)": [2.21, 2.27], "O3–Al(s)": [1.86]}, "own_bonds_Å": {"Ta1–C2": 2.36, "C2–O3": 1.33, "Ta1–C4": 2.07, "C4–O5": 1.16, "Ta1–C6": 2.1, "C6–O7": 1.16, "Ta1–C8": 2.08, "C8–O9": 1.16}, "bader_charge_e": -2.12, "bader_charges_e": {"Ta1": 0.87, "C2": -0.47, "O3": -1.26, "C4": 0.67, "O5": -1.12, "C6": 0.7, "O7": -1.11, "C8": 0.72, "O9": -1.11}, "work_function_eV": {"clean": 4.01, "with_it": 4.85}, "d_band_centre_of_the_bonded_atoms_when_clean_eV": 0.47, "largest_move_of_a_slab_atom_Å": 0.29, "poses_and_their_eV_above_it_on_the_structures_mesh": [["Ta to 5 Al and 1 Ta; C to 2 Al and 1 Ta; O to 1 Al", 0.0], ["Ta to 5 Al", 0.04], ["Ta to 5 Al and 1 Ta; C to 2 Al and 1 Ta; O to 2 Al", 0.12], ["Ta to 4 Al and 1 Ta", 0.23]], "structure_Å": "Ta1 0.00 0.00 1.29; C2 2.21 -0.71 0.88; O3 3.03 -1.39 1.67; C4 1.25 1.09 2.53; O5 2.00 1.64 3.23; C6 -1.62 0.45 2.56; O7 -2.47 0.65 3.31; C8 0.08 -1.58 2.63; O9 0.16 -2.46 3.39; Ta(s) 2.35 0.04 -1.14; Al(s) -0.39 0.10 -1.33; Al(s) -1.73 -2.04 0.10; Al(s) 1.02 2.31 0.08; Al(s) 0.86 -2.21 -0.03; Al(s) -1.66 2.19 0.08; Al(s) 3.86 -2.08 0.15"}, "run_times": ["a search for a fragment's poses with the learned potential PET-MAD (93 atoms): 866 s on 16 vCPUs (AMD EPYC).", "relaxations with a learned potential, and not DFT (93 atoms): 23 s on one shared H100.", "rev-vdW-DF2 relaxation of a slab, 6 runs (84 to 93 atoms): 35 to 708 s each on 16 vCPUs (AMD EPYC, Intel Xeon).", "rev-vdW-DF2 single point on a slab, with a search for lower electronic states, 4 runs (84 to 93 atoms): 18 to 638 s each on 16 vCPUs (AMD EPYC, Intel Xeon).", "r²SCAN+rVV10 single point on a slab, with a search for lower electronic states, 2 runs (84 to 93 atoms): 124 to 126 s each on 16 vCPUs (AMD EPYC).", "optB88-vdW single point on a slab, with a search for lower electronic states, 2 runs (84 to 93 atoms): 29 to 148 s each on 16 vCPUs (AMD EPYC, Intel Xeon).", "RPBE single point on a slab, with a search for lower electronic states, 2 runs (84 to 93 atoms): 28 to 157 s each on 16 vCPUs (AMD EPYC, Intel Xeon).", "rev-vdW-DF2 force constants of an adsorbate by finite differences in the DFT code, 2 runs (93 atoms): 334 to 1,580 s each on 16 vCPUs (AMD EPYC, Intel Xeon)."]}